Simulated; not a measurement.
{"material": "amorphous Hf₉₀Mg₁₀ oxynitride with 15% N", "family": "amorphous high-κ oxides", "design": {"base": "Hf", "second": "Mg", "second_percent": 10, "third": null, "third_percent": 0, "fourth": null, "fourth_percent": 0, "nitrogen": 15}, "nominal_atomic_percent": {"Hf": 32.52, "Mg": 3.61, "N": 9.58, "O": 54.29}, "method": "One cell of this glass, which learned potentials quenched from the melt and DFT then relaxed. One cell's values scatter about the glass's. Springs kept the hot anions from pairing. So fast a quench leaves more disorder than a real glass has, and the composition may really crystallise or unmix. VASP then calculated the cells in r²SCAN+rVV10 at one k-point, without spin. A cell counts as relaxed if no force is over 0.15 eV/Å. A learned potential proposes how the ions follow a strain or a field, and directions in which it slides are pinned. That can leave one cell's modulus a fifth too high. The moduli are Voigt's averages, an upper bound. Neighbours are counted within 1.32 times the cation's usual distance to its three nearest anions, and their means are over the cations. The mean bond length averages each kind of bond's median. The formation energy is from the elements' crystals and molecules, whose runs had their own cutoff and k-meshes, with no correction. The electrons' responses are plain r²SCAN's. The spectrum is of independent electrons on a finer mesh, with the empty bands raised by HSE06's shift. Tauc's line is fitted where α is 30,000 to 200,000 per cm, and no gap is given where it ends well below the cells' lowest transitions. The index is at 633 nm, from ε∞ in a finite field, with that spectrum's dispersion.", "check_against_measurements": {"summary": "Against measurements on dense films and bulk glasses of oxides and oxynitrides, this method's mean error, and its root-mean-square error in a change, were: density 1% low and 5% (45 cases); Young's modulus 18% low and 21% (29 cases); index 1% high and 3% (34 cases); dielectric constant κ 3% low and 37% (76 cases); Tauc gap 13% low and 23% (31 cases, and 1 with no value). Over amorphous materials of all sorts, they were 1% high and 2% for 50 bond lengths, and 1% high and 13% for 53 coordination numbers. No formation energy or thermal conductivity was compared.", "properties": {"density": {"bar": "met", "least_change_taken_as_resolved": "12%"}, "Young's modulus": {"bar": "missed, with an error in a change of 21% (23% among films), against a bar of 11% and 64% for predicting no change", "least_change_taken_as_resolved": "26%"}, "refractive index": {"bar": "missed, with an error in a change of 4.1% among films, against a bar of 3.5% and 19% for predicting no change", "least_change_taken_as_resolved": "7%"}, "dielectric constant κ": {"bar": "missed, with an error in a change of 37% (45% among films), against a bar of 15% and 90% for predicting no change", "least_change_taken_as_resolved": "57%"}, "Tauc gap": {"bar": "missed, with an error in a change of 23%, against a bar of 9% and 39% for predicting no change", "least_change_taken_as_resolved": "26%"}, "mean bond length": {"bar": "missed, with an error in a change of 2.7% among films, against a bar of 2% and 22% for predicting no change", "least_change_taken_as_resolved": "4%"}, "mean coordination number": {"bar": "missed, with an error in a change of 13% (15% among films), against a bar of 10% and 69% for predicting no change", "least_change_taken_as_resolved": "17%"}}}, "atoms_in_the_cell": {"Hf": 34, "Mg": 4, "N": 10, "O": 57}, "density_g_per_cm3": 9.283, "youngs_modulus_gpa": 162.269, "mean_coordination": 6.132, "mean_bond_length_angstrom": 2.109, "formation_energy_ev_per_atom": -3.351, "bulk_modulus_gpa": 143.297, "shear_modulus_gpa": 61.875, "failures": [], "structure_from_the_learned_potential": {"cubic_cell_side_angstrom": 10.934, "positions_angstrom": {"Hf": [[5.472, 6.485, 0.818], [2.114, 7.952, 9.167], [1.367, 0.083, 7.729], [4.359, 2.76, 10.665], [7.976, 9.06, 1.972], [10.911, 5.612, 8.39], [4.647, 9.413, 2.675], [0.642, 8.898, 1.858], [4.935, 5.967, 8.635], [2.159, 5.007, 0.262], [9.8, 1.13, 2.395], [5.956, 1.188, 8.087], [9.926, 3.922, 0.576], [7.391, 1.598, 0.197], [5.361, 3.89, 5.714], [9.719, 10.853, 5.589], [3.728, 4.918, 3.183], [4.243, 8.745, 6.868], [8.671, 7.088, 10.411], [2.656, 5.913, 6.124], [8.341, 5.177, 6.082], [2.528, 0.45, 4.964], [7.579, 4.121, 9.052], [3.008, 10.143, 0.189], [6.744, 3.35, 2.878], [6.33, 0.431, 4.696], [9.683, 2.06, 8.08], [2.535, 3.028, 7.994], [5.836, 9.147, 9.86], [3.982, 1.733, 2.563], [0.115, 3.646, 5.307], [7.414, 8.74, 6.934], [0.633, 8.313, 5.486], [6.298, 6.763, 4.281]], "Mg": [[1.264, 1.651, 10.583], [1.224, 3.175, 2.562], [10.061, 9.011, 8.328], [9.717, 6.399, 2.884]], "N": [[4.473, 5.707, 4.968], [8.866, 2.778, 9.997], [7.043, 4.602, 4.686], [4.785, 3.152, 3.838], [5.723, 2.214, 1.33], [7.029, 8.068, 0.41], [0.807, 10.394, 5.434], [3.419, 7.028, 7.695], [4.925, 9.824, 0.746], [4.362, 0.169, 3.932]], "O": [[4.563, 7.296, 10.186], [7.66, 10.599, 6.031], [5.514, 1.798, 6.18], [6.53, 4.792, 7.404], [2.407, 3.259, 10.057], [5.23, 7.515, 2.699], [7.976, 7.393, 3.198], [9.853, 5.133, 4.7], [3.08, 3.535, 1.665], [1.622, 10.852, 9.706], [10.122, 0.054, 7.894], [10.122, 1.886, 6.051], [5.803, 5.104, 2.298], [8.843, 5.771, 8.7], [6.159, 2.775, 9.682], [10.602, 2.62, 3.653], [1.875, 6.003, 9.47], [8.454, 2.834, 1.718], [0.103, 4.4, 9.948], [9.375, 10.547, 3.673], [3.712, 9.362, 9.249], [4.379, 4.788, 10.387], [5.788, 10.081, 7.699], [1.711, 8.454, 0.162], [10.603, 7.42, 9.384], [7.688, 6.994, 5.913], [9.724, 8.282, 1.112], [3.958, 4.396, 7.321], [3.356, 6.112, 1.528], [7.465, 1.751, 3.91], [1.084, 8.986, 7.778], [3.183, 10.44, 6.748], [0.769, 2.013, 8.553], [5.661, 8.465, 5.433], [2.163, 1.685, 3.454], [9.776, 4.071, 7.189], [6.647, 0.194, 9.84], [0.64, 4.875, 1.593], [2.173, 1.803, 6.418], [6.783, 5.648, 10.184], [7.688, 2.225, 7.707], [0.234, 10.754, 1.688], [0.615, 6.626, 6.621], [2.632, 7.925, 5.394], [9.029, 5.696, 0.953], [8.158, 8.679, 8.834], [6.623, 9.931, 3.221], [0.124, 2.287, 1.081], [4.086, 1.795, 8.747], [5.91, 7.68, 8.043], [8.363, 0.142, 1.21], [0.189, 7.81, 3.552], [1.919, 4.552, 4.338], [2.631, 9.553, 2.252], [1.367, 4.38, 7.036], [9.584, 8.854, 6.333], [3.134, 1.197, 0.627]]}}, "structure_relaxed_by_dft": {"cubic_cell_side_angstrom": 10.889, "positions_angstrom": {"Hf": [[5.467, 6.459, 0.818], [2.044, 7.921, 9.118], [1.354, 0.091, 7.665], [4.336, 2.751, 10.622], [7.986, 9.045, 2.0], [10.867, 5.578, 8.351], [4.627, 9.368, 2.664], [0.648, 8.837, 1.851], [4.89, 5.95, 8.604], [2.149, 4.994, 0.259], [9.788, 1.121, 2.358], [5.924, 1.183, 8.059], [9.89, 3.918, 0.601], [7.364, 1.592, 0.186], [5.336, 3.868, 5.709], [9.653, 10.816, 5.545], [3.726, 4.895, 3.169], [4.218, 8.718, 6.849], [8.637, 7.083, 10.382], [2.639, 5.895, 6.093], [8.319, 5.154, 6.082], [2.516, 0.453, 4.929], [7.549, 4.119, 9.022], [2.979, 10.083, 0.178], [6.732, 3.334, 2.879], [6.297, 0.431, 4.686], [9.635, 2.044, 8.062], [2.512, 3.02, 7.973], [5.82, 9.108, 9.817], [3.965, 1.713, 2.532], [0.126, 3.613, 5.295], [7.376, 8.703, 6.903], [0.615, 8.282, 5.476], [6.293, 6.718, 4.26]], "Mg": [[1.262, 1.609, 10.543], [1.227, 3.191, 2.575], [10.009, 8.99, 8.29], [9.702, 6.342, 2.908]], "N": [[4.453, 5.68, 4.955], [8.829, 2.777, 9.963], [7.019, 4.576, 4.682], [4.77, 3.128, 3.819], [5.701, 2.21, 1.317], [7.009, 8.045, 0.427], [0.784, 10.361, 5.399], [3.387, 7.006, 7.66], [4.902, 9.803, 0.736], [4.342, 0.172, 3.908]], "O": [[4.557, 7.27, 10.149], [7.618, 10.564, 6.016], [5.462, 1.777, 6.154], [6.497, 4.765, 7.378], [2.381, 3.245, 10.022], [5.232, 7.486, 2.693], [7.976, 7.364, 3.198], [9.814, 5.104, 4.683], [3.062, 3.526, 1.647], [1.575, 10.745, 9.65], [10.058, 0.052, 7.841], [10.083, 1.871, 6.029], [5.809, 5.102, 2.324], [8.806, 5.776, 8.638], [6.128, 2.767, 9.635], [10.547, 2.601, 3.635], [1.887, 5.96, 9.403], [8.424, 2.814, 1.708], [0.107, 4.393, 9.929], [9.341, 10.458, 3.615], [3.687, 9.312, 9.197], [4.352, 4.771, 10.357], [5.766, 10.037, 7.671], [1.717, 8.365, 0.179], [10.604, 7.409, 9.328], [7.661, 6.963, 5.893], [9.699, 8.27, 1.055], [3.928, 4.383, 7.299], [3.356, 6.097, 1.521], [7.467, 1.741, 3.915], [1.065, 8.948, 7.681], [3.172, 10.424, 6.713], [0.76, 1.99, 8.535], [5.644, 8.451, 5.404], [2.148, 1.687, 3.431], [9.737, 4.035, 7.179], [6.622, 0.193, 9.795], [0.634, 4.889, 1.621], [2.126, 1.814, 6.384], [6.767, 5.616, 10.173], [7.645, 2.224, 7.666], [0.27, 10.706, 1.639], [0.587, 6.59, 6.593], [2.621, 7.897, 5.365], [8.985, 5.683, 0.974], [8.115, 8.642, 8.816], [6.599, 9.912, 3.2], [0.148, 2.291, 1.082], [4.05, 1.781, 8.707], [5.88, 7.639, 8.003], [8.356, 0.14, 1.178], [0.188, 7.764, 3.538], [1.912, 4.507, 4.316], [2.621, 9.511, 2.252], [1.351, 4.368, 7.01], [9.529, 8.823, 6.3], [3.107, 1.184, 0.6]]}}, "run_times": ["melt and quench on the learned potential PET-MAD-S 1.6 (with VASP's single points, to correct its pressure), 6 runs (102 to 105 atoms): 7,859 to 8,468 s each on 4 vCPUs (AMD EPYC).", "r²SCAN+rVV10 relaxation in VASP, 6 runs (102 to 105 atoms): 538 to 943 s each on 16 vCPUs (AMD EPYC).", "r²SCAN response to a field in VASP, 4 runs (102 to 105 atoms): 1,173 to 2,238 s each on 16 vCPUs (AMD EPYC, Intel Xeon).", "r²SCAN+rVV10 force constants in VASP, 4 runs (102 to 105 atoms): 662 to 1,241 s each on 16 vCPUs (AMD EPYC).", "r²SCAN+rVV10 elastic constants in VASP, 6 runs (102 to 105 atoms): 847 to 1,670 s each on 16 vCPUs (AMD EPYC, Intel Xeon).", "HSE06 levels in VASP, 4 runs (102 to 105 atoms): 222 to 404 s each on 16 vCPUs (AMD EPYC, Intel Xeon).", "r²SCAN optical spectrum in VASP, 4 runs (102 to 105 atoms): 431 to 937 s each on 16 vCPUs (AMD EPYC, Intel Xeon)."]}